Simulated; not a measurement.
{"formula": "Sr3SnO", "space_group": "Pm-3m", "property": "point defect", "of": {"defect": "interstitial O"}, "method": {"name": "r²SCAN+rVV10 supercell at one k-point, searched from several starting structures in PBEsol, corrected for its size, and set against HSE06's band edges", "program": "VASP 6.6.1, with our DFT code for the band edges and the permittivity, and pydefect 0.10.1 for the correction", "known_error": "This sort of defect wasn't checked systematically, but donors' levels deeper than 0.1 eV were 0.4 eV from measured ones on average, and anion vacancies' 0.6 eV; formation energies were 0.5 eV off for Schottky and Frenkel pairs, nearly all in halides, and a like calculation of neutral oxygen vacancies was 0.8 eV off; those tests had no host whose gap r²SCAN closes."}, "notes": ["O₂ is taken as no richer than at 1000 K and 1 bar, and all else is at 0 K.", "The values leave out spin–orbit coupling."], "caution": "Some of these results are doubtful; see the notes after them.", "structure": {"cell": {"a": 5.121}, "sites": [["Sr", "3c", 0, 0.5, 0.5], ["Sn", "1a", 0, 0, 0], ["O", "1b", 0.5, 0.5, 0.5]], "relaxed_in": "r²SCAN+rVV10", "starting_structure": "a calculated one from the Materials Project"}, "values": {"host_band_gap_eV": 0.16, "stable_charges": [0], "further_charges_may_be_stable": true, "transition_levels": [], "formation_energy_with_fermi_level_at_valence_band_top_eV": {"0": 1.65, "-1": 2.16, "-2": 2.89}, "formation_energy_with_fermi_level_in_mid_gap_eV": 1.65, "growth_for_these_energies": {"favours_the_defect": "most", "chemical_potentials_from_elements_at_0_K_eV": {"O": -5.09}, "in_equilibrium_with": ["solid SrO from the Materials Project", "solid SrSn from the Materials Project"]}, "opposite_growth": {"chemical_potentials_from_elements_at_0_K_eV": {"O": -6.41}, "in_equilibrium_with": ["elemental Sr", "solid Sr₂Sn from the Materials Project"], "adds_to_formation_energy_eV": 1.32}}, "ground_state": {"method": "r²SCAN+rVV10", "program": "our DFT code", "energy_above_hull_meV_per_atom": 0, "magnetic_order": "none"}, "notes_on_the_results": {"notes": ["Charges from 0 to −2 were calculated, in a supercell of 50 atoms whose images lie 11.5 Å apart. There, at one mean-value k-point, away from Γ, VASP relaxed ten defect structures with PBEsol, and then, with r²SCAN+rVV10, the best at each charge that the defect held. A relaxation stops, often at its first step in the second functional, once it is predicted to gain under 4 meV more in the first or 8 meV in the second, and that gain is counted. One that runs out of steps may have up to 50 meV left. The size correction (after Kumagai and Oba) uses a static permittivity of 47, from our DFT code's perturbation theory with r²SCAN. That functional gives this crystal next to no gap, so the permittivity is a rough one, from a coarse k-mesh that avoids the points of high symmetry.", "Aligned by the mean electrostatic potential, HSE06's valence-band top lies 0.12 eV below r²SCAN+rVV10's, and its conduction-band bottom 0.04 eV above r²SCAN+rVV10's, whose gap is 0.00 eV with the supercell's settings. Since its bands meet or nearly do, r²SCAN+rVV10's edges needn't be the same states as HSE06's, so whatever rests on them is rough. Unless it is said below, a deep level stays put while those edges move, so its depth changes by that edge's shift.", "The defect is neutral at every Fermi level, with no level in the gap. No negative state was found to be stable in the gap (though the crossing (0/−1) lies only 0.35 eV inside the conduction band).", "At a charge of 0, it has 1 Sn at 2.22 Å and 4 Sr at 2.48 to 2.52 Å.", "From its element at 0 K, whatever else that would form, it costs 5.09 eV less.", "No run was made at a positive charge, since the search stops where PBEsol shows no level of the defect's own for more holes, so such a state isn't ruled out.", "At a charge of −2, where it isn't stable, the last carriers may be the band's own, which only so small a cell holds near the defect. Only its likeliest places were calculated, so a lower one may have been missed. Only the nearest neighbours are listed, so longer bonds may be left out.", "The remaining notes are on the crystal's structure and ground state.", "The ground state's bands, in r²SCAN+rVV10, touch or overlap only slightly, and that functional can close a real gap."]}, "run_times": {"this_property": ["Our DFT code, r²SCAN single point, 2 runs (5 atoms): 6 s (5×5×5 k-mesh) and 9 s (686 k-points) on 4 vCPUs (AMD EPYC).", "Our DFT code, r²SCAN single point with band energies, 4 runs (5 atoms): from 5 s (128 k-points, bands at 4 k-points) to 22 s (500 k-points, bands at 204 k-points) on 4 vCPUs (AMD EPYC), summing to 47 s.", "Our DFT code, HSE06 single point (5 atoms, 108 k-points): 8 s on 16 vCPUs (AMD EPYC).", "Our DFT code, HSE06 single point with band energies, 3 runs (5 atoms, 108 k-points, bands at 2 k-points): 16 to 23 s each on 16 vCPUs (AMD EPYC), summing to 59 s.", "Our DFT code, r²SCAN DFPT permittivity and Born charges with their ground state (5 atoms, 54 k-points): 31 s on 4 vCPUs (AMD EPYC).", "Our DFT code, r²SCAN DFPT Γ-point phonons with their ground state (5 atoms, 54 k-points): 1.8 min on 4 vCPUs (AMD EPYC).", "pydefect, finite-size charge corrections, 7 runs: 2 to 4 s each on 4 vCPUs, summing to 19 s.", "Its runs, timed or not, include those on the perfect crystal, and any on an element, but not those behind its hull of competing phases."]}}